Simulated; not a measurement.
{"property": "migration barrier of a dopant or an impurity", "host": "LiTaO3", "host_structure": "rhombohedral", "guest": "S", "defect": "interstitial S", "charge": 2, "unpaired_electrons": 0, "choice_of_charge": "A rough first look in r²SCAN tried the charges +2, 0 and −2. This one was taken as the lowest of those over part of the gap. It needn't be the stable one at a given Fermi level.", "definition": "The highest point of the lowest path that was found on which the guest can travel without end in at least one direction, counted from the defect's lowest form (a form is a relaxed local minimum), at a fixed charge and spin. As for diffusion in equilibrium, the path needn't pass through that form, though a guest that starts there has to get out of it first. The guest may take a host atom's site while that atom stays beside it (within 3.3 Å for the lowest form, unless the path has a lower one, and about 4.7 Å on the way, or 0.3 Å more in the larger cell). It leaves out the energy to form the defect, and any trapping at others.", "method": "Plane-wave PAW DFT in our DFT code, on the host's r²SCAN lattice, with the supercell fixed and all atoms free. Forms were relaxed from many starts and joined by climbing-image elastic bands, in r²SCAN at 420 eV, in 80 sites with one mean-value k-point. The search then went on from its low forms and hops in 250 sites with the Γ point. In all it took 253 relaxations and 260 bands in r²SCAN. r²SCAN's barrier is from single points on the deciding structures, at 520 eV with one mean-value k-point. HSE06's adds to each of those the change from r²SCAN to HSE06 in the 80-site cell, where both relaxed the forms and the bands. HSE06 had no search of its own. The barrier has no spin polarisation. Single points at 420 eV, with the searches' k-points, then tested the lowest form and the highest saddle against r²SCAN's triplet and, if that lay under 2.5 eV above, against a start with opposite spins. Warnings about magnetism can come from those. A charged cell has a uniform background, and no correction, which would nearly cancel in a barrier. There is no zero-point, thermal, spin–orbit or added dispersion term.", "known_errors": "Against measured barriers of interstitials, r²SCAN missed 13 in covalent semiconductors, mostly silicon, by 0.11 eV on average (at worst 0.75 too low); 5 of H, Li and He in TiO₂, SnO₂ and In₂O₃ by 0.42 eV on average (at worst 1.15 too low); and 10 loosely measured ones, most in nitrides, by 0.43 eV on average (at worst 1.15 too low). HSE06 did about as well. None was of a halogen or in HfO₂, ZrO₂ or Al₂O₃, and a measured barrier can include trapping or be along a harder direction. The search can miss a lower form or path. A second one, with other random starts and twice the effort, moved 3 of 97 barriers by over 0.1 eV. VASP, on the same structures, came within 0.02 eV of 18 r²SCAN barriers of closed-shell defects in hosts with a gap, on average, and 0.11 at worst.", "migration_barrier_eV": {"r2SCAN": 0.99, "HSE06": 0.9}, "r2SCAN_barrier_is_for_travel": "in all three dimensions", "directions": {"about": "These are r²SCAN's as relaxed, and those by extent count from form A. Directions and planes are in the conventional cell, and stand for their equivalents, which together may span more dimensions than one path does. All but the lowest had a lighter search, and so are upper bounds.", "r2SCAN_barriers_by_extent_of_travel_eV": {"in all three dimensions": 0.99}}, "path": {"about": "Structures and energies here are r²SCAN's as relaxed, before the final single points, and energies count from form A. A letter stands for all of a form's copies by symmetry, and a hop may be taken either way. Up to five of the lowest forms are listed, with those on the path. Other atoms than those named may lie well off their sites.", "forms": {"A": {"r2SCAN_energy_eV": 0.0, "is": "S 0.9 Å from a site of Li, with a displaced Li atom 3.2 Å from it. Nearest to the guest are 2 O at 1.65 to 1.67 Å."}, "B": {"r2SCAN_energy_eV": 0.04, "is": "S 0.8 Å from a site of Li, with a displaced Li atom 3.3 Å from it. Nearest to the guest are 2 O at 1.65 to 1.67 Å."}, "C": {"r2SCAN_energy_eV": 0.07, "is": "S 0.8 Å from a site of Li, with a displaced Li atom 3.4 Å from it. Nearest to the guest are 2 O at 1.65 to 1.67 Å."}, "D": {"r2SCAN_energy_eV": 0.1, "is": "S 0.9 Å from a site of Li, with a displaced Li atom 3.4 Å from it. Nearest to the guest are 2 O at 1.65 to 1.66 Å."}, "E": {"r2SCAN_energy_eV": 0.15, "is": "S between the sites. Nearest to the guest are 2 O at 1.59 to 1.61 Å."}, "F": {"r2SCAN_energy_eV": 0.2, "is": "S 0.7 Å from a site of Li, with a displaced Li atom 3.2 Å from it. Nearest to the guest are 2 O at 1.62 to 1.65 Å."}, "G": {"r2SCAN_energy_eV": 0.26, "is": "S 0.9 Å from a site of Li, with a displaced Li atom 2.2 Å from it. Nearest to the guest are 2 O at 1.60 Å."}, "H": {"r2SCAN_energy_eV": 0.26, "is": "S between the sites, with a displaced Li atom 2.2 Å from it. Nearest to the guest are 2 O at 1.61 to 1.64 Å."}, "I": {"r2SCAN_energy_eV": 0.36, "is": "S between the sites. Nearest to the guest are 2 O at 1.59 to 1.63 Å."}, "J": {"r2SCAN_energy_eV": 0.4, "is": "S between the sites, with a displaced Li atom 4.1 Å from it. Nearest to the guest are 2 O at 1.61 to 1.68 Å."}, "K": {"r2SCAN_energy_eV": 0.43, "is": "S between the sites, with a displaced Li atom 2.2 Å from it. Nearest to the guest are 2 O at 1.60 to 1.62 Å."}, "L": {"r2SCAN_energy_eV": 0.43, "is": "S between the sites, with a displaced Li atom 2.3 Å from it. Nearest to the guest are 2 O at 1.60 to 1.62 Å."}, "M": {"r2SCAN_energy_eV": 0.68, "is": "S between the sites. Nearest to the guest are 2 O at 1.66 to 1.69 Å."}, "N": {"r2SCAN_energy_eV": 0.69, "is": "S between the sites. Nearest to the guest are 2 O at 1.60 to 1.64 Å."}, "O": {"r2SCAN_energy_eV": 0.73, "is": "S between the sites. Nearest to the guest are 2 O at 1.62 to 1.65 Å."}, "P": {"r2SCAN_energy_eV": 0.76, "is": "S between the sites. Nearest to the guest are 2 O at 1.67 to 1.70 Å."}}, "hops": [{"hop": 1, "between": ["A", "C"], "largest_moves": "O by 0.6 Å and O by 0.6 Å", "r2SCAN_energies_along_it_eV": [0.0, 0.1, 0.42, 0.16, 0.07]}, {"hop": 2, "between": ["C", "D"], "largest_moves": "S by 1.0 Å", "r2SCAN_energies_along_it_eV": [0.07, 0.53, 0.99, 0.3, 0.31, 0.1], "is_the_highest": true}, {"hop": 3, "between": ["D", "K"], "largest_moves": "Li by 2.8 Å", "r2SCAN_energies_along_it_eV": [0.1, 0.17, 0.35, 0.6, 0.63, 0.53, 0.46, 0.48, 0.43]}, {"hop": 4, "between": ["K", "G"], "largest_moves": "S by 0.6 Å", "r2SCAN_energies_along_it_eV": [0.43, 0.48, 0.59, 0.38, 0.26]}, {"hop": 5, "between": ["L", "G"], "largest_moves": "S by 0.7 Å and O by 0.6 Å", "r2SCAN_energies_along_it_eV": [0.43, 0.54, 0.83, 0.46, 0.26]}, {"hop": 6, "between": ["L", "M"], "largest_moves": "S by 1.0 Å", "r2SCAN_energies_along_it_eV": [0.43, 0.51, 0.65, 0.73, 0.68]}, {"hop": 7, "between": ["M", "P"], "largest_moves": "O by 0.5 Å and O by 0.5 Å", "r2SCAN_energies_along_it_eV": [0.68, 0.77, 0.97, 0.82, 0.76]}, {"hop": 8, "between": ["N", "P"], "largest_moves": "S by 1.0 Å and Li by 0.8 Å", "r2SCAN_energies_along_it_eV": [0.69, 0.76, 0.93, 0.82, 0.76]}, {"hop": 9, "between": ["N", "O"], "largest_moves": "Li by 0.9 Å and S by 0.6 Å", "r2SCAN_energies_along_it_eV": [0.69, 0.72, 0.74, 0.84, 0.73]}, {"hop": 10, "between": ["I", "O"], "largest_moves": "Li by 1.0 Å and S by 0.7 Å", "r2SCAN_energies_along_it_eV": [0.36, 0.69, 0.75, 0.75, 0.94, 0.73]}, {"hop": 11, "between": ["I", "J"], "largest_moves": "Li by 2.3 Å", "r2SCAN_energies_along_it_eV": [0.36, 0.42, 0.61, 0.73, 0.63, 0.48, 0.4]}, {"hop": 12, "between": ["J", "B"], "largest_moves": "S by 0.9 Å", "r2SCAN_energies_along_it_eV": [0.4, 0.5, 0.6, 0.88, 0.21, 0.04]}, {"hop": 13, "between": ["B", "C"], "largest_moves": "O by 0.7 Å and O by 0.6 Å", "r2SCAN_energies_along_it_eV": [0.04, 0.17, 0.45, 0.18, 0.07]}], "a_sequence_of_hops_that_repeats": [1, 2, 3, 4, 5, 6, 7, 8, 9, 10, 11, 12, 13, 1], "at_the_highest_saddle": "Nearest to the guest are 1 O at 1.62 Å and 1 O at 2.08 Å.", "in_HSE06": "Its value is from another path than this one, which comes close in r²SCAN."}, "r2SCAN_as_relaxed_by_sites_in_the_supercell_eV": {"80": 0.97, "250": 0.99, "80, for the larger cell's form and saddle": 0.89}, "structures": {"about": "The cells are the host's r²SCAN ones. The atoms are those within 4.5 Å of the guest, in Å from it, as r²SCAN relaxed them. The saddle needn't lie beside the lowest form.", "space_group": "R3c (161)", "conventional_cell_ang": [[5.137, 0.0, 0.0], [-2.568, 4.449, 0.0], [0.0, 0.0, 13.802]], "supercell_ang": [[0.0, 0.0, -13.802], [0.0, 14.829, 4.601], [12.842, 7.414, -4.601]], "lowest_form": ["S 0.00 0.00 0.00", "O -0.90 1.38 -0.14", "O -0.90 -1.41 -0.04", "O 2.46 -0.09 -0.10", "O -1.64 0.22 2.24", "O 0.83 -1.62 2.18", "O 1.25 1.39 2.18", "Ta 0.17 0.01 2.93", "O -1.53 -0.10 -2.52", "O 1.11 -1.30 -2.55", "O 0.82 1.48 -2.56", "O -3.13 0.02 -0.19", "O 1.68 2.68 -0.19", "Li -2.42 1.45 -1.51", "O 1.75 -2.69 -0.18", "Ta -2.69 1.46 1.06", "Li -2.44 -1.55 1.51", "Ta 0.25 -3.13 0.91", "Ta -2.49 -1.48 -1.57", "Ta 2.85 1.51 0.83", "Li 0.18 3.00 1.52", "Ta 0.24 2.99 -1.58", "Ta 2.72 -1.47 -1.56", "Li 2.79 -1.46 1.46", "Ta 0.16 0.00 -3.81", "O -1.77 2.90 2.10", "O -1.40 -3.14 2.10", "O -1.51 3.05 -2.43", "O -1.75 -2.98 -2.46", "O -3.29 -2.71 -0.15", "O 3.69 0.24 2.19", "O -3.33 2.75 -0.21", "O -0.46 4.30 -0.14", "Li 0.16 -2.98 -3.14", "Li 2.75 1.49 -3.17", "O -0.50 -4.46 -0.21"], "highest_saddle": ["S 0.00 0.00 0.00", "O 1.49 0.06 0.62", "O -1.35 -1.49 0.54", "O 0.25 1.45 -1.65", "Ta 2.02 -1.42 -0.97", "O -1.56 2.09 0.53", "O -2.00 0.01 -1.81", "O 0.62 -1.36 -2.29", "O 1.17 -2.62 0.45", "O 0.23 -1.39 2.80", "O 1.10 2.90 0.53", "O 0.58 1.47 2.81", "Ta -0.45 0.06 -3.21", "Ta -0.45 3.12 -0.82", "Ta 2.24 1.83 1.64", "Ta -0.40 -2.93 1.52", "Li 2.18 -1.34 2.18", "Ta -3.00 -1.35 -0.84", "O -2.08 0.34 2.82", "Li -3.00 1.64 -0.85", "O 3.08 -0.04 -1.78", "O -3.56 0.17 0.47", "Li 2.14 1.62 -2.45", "Ta -0.40 0.13 3.76", "Li -0.47 3.11 2.17", "Ta -3.05 1.65 1.66", "Li -0.47 -2.95 -2.54", "Li -2.99 -1.36 2.17", "O 3.65 -1.54 0.47", "O -2.34 -2.86 -1.80", "O 3.06 0.37 2.80", "O 3.75 1.82 0.50", "O -2.09 3.19 -1.84", "O 1.17 0.41 -4.15", "O 2.78 -2.91 -1.81", "Li -2.98 1.64 -2.92"]}, "warnings_in_any_run_including_those_set_aside": {"cutoff_below_recommended": "The cutoff of 420 eV is below the recommended 500 eV.", "changed_orbitals": "An atom's p, d or f electrons moved to other orbitals or atoms between two SCF runs.", "neb_end_point": "The last end point is at least 0.023 eV higher than another geometry on the same side of the energy maximum, so the barrier from this end point is underestimated.", "barrier_in_doubt": "The path is highest at an end point, so it has no barrier, to the accuracy of force_tolerance.", "neb_electronic_states": "The barrier may be based on energies from two different electronic states.", "lost_moment": "An atom or the cell lost its initial magnetic moment."}, "run_times": ["a first look at one charge, with several r²SCAN relaxations side by side, in our DFT code (81 atoms): 321 s on 16 vCPUs (AMD EPYC).", "a stretch of the search, which is many r²SCAN relaxations and elastic bands, in our DFT code, 7 runs (81 to 251 atoms): 3,971 to 7,756 s each on 16 vCPUs (AMD EPYC).", "r²SCAN single point, in our DFT code, 2 runs (81 atoms): 13 to 16 s each on 16 vCPUs (AMD EPYC).", "r²SCAN single point, at the higher cutoff and on the finer mesh, in our DFT code, 8 runs (251 atoms): 39 to 69 s each on 16 vCPUs (AMD EPYC).", "relaxations in r²SCAN and then in HSE06, in our DFT code, 3 runs (81 atoms): 69 to 92 s each on 16 vCPUs (AMD EPYC).", "elastic bands in r²SCAN and then in HSE06, with their ends' relaxations, in our DFT code, 5 runs (81 atoms): 324 to 482 s each on 16 vCPUs (AMD EPYC).", "HSE06 single point, in our DFT code (81 atoms): 39 s on 16 vCPUs (AMD EPYC).", "r²SCAN single points that test a closed shell against spin-polarised states, in our DFT code (251 atoms): 198 s on 16 vCPUs (AMD EPYC).", "r²SCAN and HSE06 single points that test a closed shell against spin-polarised states, in our DFT code, 2 runs (81 atoms): 135 to 242 s each on 16 vCPUs (AMD EPYC)."]}